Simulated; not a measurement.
{"formula": "K2NaHgF6", "space_group": "P2_1/c", "property": "effective masses", "method": {"name": "r²SCAN without spin–orbit coupling or phonons, as the bare bands' conductivity masses, averaged over each edge's carriers at 300 K", "program": "The DFT code and BoltzTraP2 26.3.1"}, "notes": ["A carrier's mass is the harmonic mean over directions.", "The distance to the next band is the least at one k-point, among the states within 0.1 eV of the edge.", "A density-of-states mass is that of one band with both spins which would hold as many carriers.", "Spin–orbit coupling on its heavy atoms can change the masses markedly.", "The moments are held in their order, which a real crystal may have lost at 300 K. Another order, even of nearly the same energy, can halve or double a heavy mass.", "Values are capped at 50 mₑ. A heavier mass is only rough, and the interpolation's noise can make it far too light.", "The remaining notes are on the crystal's structure and ground state.", "r²SCAN can choose the wrong magnetic order, or give one to a crystal that really has none."], "caution": "Some of these results are doubtful; see the notes after them.", "structure": {"cell": {"a": 6.186, "b": 6.193, "c": 10.22, "beta": 124.78}, "sites": [["K", "4e", 0.2261, 0.0434, 0.7419], ["Na", "2a", 0, 0, 0], ["Hg", "2d", 0.5, 0, 0.5], ["F", "4e", 0.159, 0.2179, 0.4541], ["F", "4e", 0.2608, 0.7261, 0.4595], ["F", "4e", 0.3447, 0.0249, 0.2588]], "relaxed_in": "r²SCAN", "starting_structure": "a calculated one from the Alexandria database"}, "values": {"electron_mass_mₑ": 9.1, "electron_masses_by_direction_mₑ": {"at 16° from c": 6.6, "along b": 11, "at 16° from the normal to the bc plane": 12}, "electron_density_of_states_mass_mₑ": 5.4, "effective_density_of_conduction_states_at_300_K_per_cm3": 3.2e+20, "conduction_bottom_at": "Γ", "distance_to_the_next_conduction_band_of_its_spin_eV": 0.0, "distance_to_the_conduction_bottom_of_the_other_spin_eV": 3.96, "hole_mass_mₑ": 14, "hole_masses_by_direction_mₑ": {"along b": 9.3, "along a": 11, "normal to the ab plane": "over 50"}, "hole_density_of_states_mass_mₑ": 9.8, "effective_density_of_valence_states_at_300_K_per_cm3": 7.7e+20, "valence_top_at": "Γ", "distance_to_the_next_valence_band_of_its_spin_eV": 0.0, "distance_to_the_valence_top_of_the_other_spin_eV": 0.23}, "ground_state": {"method": "r²SCAN", "program": "dft", "energy_above_hull_meV_per_atom": 0, "magnetic_order": "ferromagnetic", "kind_of_order_is_decided_in_this_method": false}, "notes_on_the_results": {"notes": ["Holes, whose edge lies at Γ: 9.33 mₑ along b, 10.9 along a and 64 normal to the ab plane, with a harmonic mean of 14.0. Their density-of-states mass, that of one band with both spins which would hold as many carriers as all their valleys do, is 9.80 mₑ. At the edge's own wavevector, the next band of its spin lies 0.10 eV lower. Among the states within 0.1 eV of the edge, that vertical distance falls to zero. The other spin's edge lies about 0.23 eV lower.", "The gap of these bands, 0.29 eV, is well under HSE06's, 1.39, so their edges may be other states than the real ones, or have other shapes.", "The remaining notes are on the crystal's structure and ground state.", "The magnetic order is undecided, since the lowest states are too close to rank with confidence.", "The gap depends on the order: in r²SCAN and on the same k-points, another state, with opposed spins and no net moment, has a gap that is 0.06 eV wider.", "In r²SCAN, a gap as narrow as this crystal's is often half the real one, or less."], "on_the_method": {"known_error": "We have no test on magnets or on bands as narrow as its electrons' and holes', whose masses depend strongly on the functional, and whose real carriers often hop as small polarons."}}, "run_times": {"this_property": ["r²SCAN single point with band energies, 5 runs (20 atoms, 120 k-points, spin-polarised): from 17 s (bands at 10 k-points) to 58 s (bands at 320 k-points) on 16 vCPUs (Intel Xeon), summing to 3.4 min.", "BoltzTraP2, band interpolation and Boltzmann transport (20 atoms, 6 bands, 322 irreducible k-points): 4 s on 4 vCPUs (Intel Xeon).", "Together these used 55 vCPU-minutes."]}}